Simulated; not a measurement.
{"formula": "FrGaP", "space_group": "Immm", "property": "electric field gradients and quadrupole couplings", "method": {"name": "r²SCAN+rVV10", "program": "dft", "known_error": "In our tests on 74 crystals, 83 quadrupole couplings of various elements lay typically 10% from the measured ones, and within 25% four times in five, though small ones can be far off."}, "notes": ["The gradients are for atoms at rest. Vzz is the tensor's principal value of largest size. A coupling is the size of eQVzz/h, for the isotope's tabulated quadrupole moment Q (Stone, IAEA, INDC(NDS)-0833, 2021).", "We haven't compared a gradient at Fr with measurement, so the known error doesn't cover it.", "The values leave out spin–orbit coupling.", "The remaining notes are on the crystal's structure and ground state.", "Nearly all the compounds of Fr from which the hull is built are copies of like elements' compounds, so a missing competing phase is likelier than usual."], "caution": "Some of these results are doubtful; see the notes after them.", "values": {"sites": {"Fr": {"Vzz_1e21_V_per_m2": 20.5, "asymmetry": 0.16}, "Ga": {"Vzz_1e21_V_per_m2": 19.3, "asymmetry": 0.03, "Vzz_axis": "along c", "isotope": "69Ga", "quadrupole_coupling_size_MHz": 79.7, "highest_NQR_line_MHz": 39.8}, "P": {"Vzz_1e21_V_per_m2": -3.2, "asymmetry": 0.54}}}, "structure": {"cell": {"a": 3.856, "b": 9.651, "c": 10.775}, "sites": [["Fr", "4i", 0, 0, 0.1963], ["Ga", "4g", 0, 0.3716, 0], ["P", "4h", 0, 0.2586, 0.5]], "relaxed_in": "r²SCAN+rVV10", "starting_structure": "a guess, made by putting other elements into another crystal's structure, with its cell estimated from like compounds, by learned potentials and a fit to DFT's volumes"}, "ground_state": {"method": "r²SCAN+rVV10", "program": "dft", "energy_above_hull_meV_per_atom": 36, "magnetic_order": "none"}, "notes_on_the_results": {"notes": ["By Löwdin's projections, Ga's p orbital along the axis of Vzz holds 0.55 electrons, and the two across it 0.75 each on average. These counts move charge from anions to cations, so they compare only between sites with like neighbours, and to about 0.03 electron. In our tests an imbalance of under 0.2 electron followed the gradient poorly.", "At Fr and P, a coarser mesh of k-points may change the gradient by up to a quarter, or by 0.04 × 10²¹ V/m² where it is small."]}, "run_times": {"this_property": ["r²SCAN+rVV10 single point with electric field gradients, 2 runs (6 atoms): 13 s (1,029 k-points) and 31 s (2,160 k-points) on 16 vCPUs (Intel Xeon).", "r²SCAN+rVV10 single point (6 atoms, 640 k-points): 11 s on 16 vCPUs (AMD EPYC).", "Together these used 15 vCPU-minutes."]}}